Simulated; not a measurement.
{"formula": "ScHfCoCu", "space_group": "F-43m", "property": "magnetocrystalline anisotropy and orbital moments", "method": {"name": "r²SCAN with spin–orbit coupling, by second variation with a local stand-in for r²SCAN's exchange–correlation kernel in the spins' response", "program": "dft", "known_error": "We haven't tested its orbital moments against measurements."}, "notes": ["Orbital moments are means over a site's atoms, within atomic spheres, in second variation, and positive where parallel to the atom's spin.", "The finest k-mesh has 512 points, with 48 empty bands and a smearing of 0.1 eV.", "The remaining notes are on the crystal's structure and ground state.", "r²SCAN puts the magnetic metals Cr, Fe and Co too low in energy beside many of their compounds, so one that has been made can seem unstable, most of all where that element is among its competing phases.", "r²SCAN can give a metal moments that are too large, or that the real one lacks, and can choose the wrong order."], "structure": {"cell": {"a": 6.378}, "sites": [["Sc", "4a", 0, 0, 0], ["Hf", "4b", 0.5, 0.5, 0.5], ["Co", "4c", 0.25, 0.25, 0.25], ["Cu", "4d", 0.75, 0.75, 0.75]], "relaxed_in": "r²SCAN", "starting_structure": "a calculated one from the Alexandria database"}, "values": {"anisotropy_constant_MJ_per_m3": null, "spin_magnetisation_T": 0.09, "orbital_moments_μB": {"spins along a": {"Sc": -0.015, "Co": 0.062}}}, "ground_state": {"method": "r²SCAN", "program": "dft", "energy_above_hull_meV_per_atom": 90, "magnetic_order": "ferromagnetic"}, "notes_on_the_results": {"notes": ["Spin–orbit coupling is added to the collinear state by second variation. In r²SCAN the spin moments within atomic spheres are Sc −0.19, Hf −0.20, Co 1.35, Cu −0.05 μB.", "The crystal and its order are cubic, so to second order in the coupling no direction is favoured. The fourth-order constant that is left isn't calculated. In a metal it is usually some hundredths of a MJ/m³, but can be much more where an atom has a large orbital moment."]}, "run_times": {"this_property": ["r²SCAN single point with force-theorem magnetic anisotropy (4 atoms, 8×8×8 k-mesh, spin-polarised): 28 s on 4 vCPUs (AMD EPYC)."]}}